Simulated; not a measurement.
{"material": "amorphous Si₀.₇Nd₀.₃O₁.₈₅ on 4H-SiC", "family": "amorphous insulators on GaN and silicon carbide", "design": {"channel": "4H-SiC", "host": "Si", "guest": "Nd", "share": 0.3, "nitrogen": 0}, "what": "one cell of amorphous Si₀.₇Nd₀.₃O₁.₈₅", "formula": "Nd12O74Si28", "method": "Quenched from the melt with the learned potential PET-MAD, which also gave the vibrations, and relaxed with its cell in r²SCAN (our DFT code). The gap with vibrations is from one snapshot, so its difference from the gap at rest is noisy. A gap is at Γ. It passes over one filled level for every 20 anions, and up to as many empty ones that are spread over fewer than ten atoms. The optical permittivity is from r²SCAN in VASP.", "check_against_measurements": {"summary": "Barriers for holes were compared with 18 photoemission values from three groups, mostly of simple oxides on GaN. A change of insulator within one group's values was 0.63 eV off, against 1.03 eV for predicting no change, but among the metal oxides alone it was hardly better than predicting no change. Barriers for electrons failed the same check (1.6 eV off, no better than no change), and oxynitrides, the interface's own dipole and the other properties are unchecked.", "properties": {"barrier for holes": {"bar": "missed, with an error in a change of 0.63 eV, where 0.5 was allowed and predicting no change gives 1.03", "least_change_taken_as_resolved": "0.65 eV"}}, "failed": {"barrier for electrons": "an error in a change of 1.63 eV, against a bar of 0.50 and 1.60 for predicting no change"}}, "known_limit": "Against 12 measured cases on GaN and SiC, ten of this method's conduction edges were within about 0.8 eV, as often high as low. MgO's was about 3 eV too low, and that of an oxide of Al and Ti 1.5 eV too high. So a change in the barrier for electrons between insulators was no better than predicting none. Where our DFT code holds a lanthanide's 4f shell in the core, it uses pslibrary's PAW files with an added f projector. That projector was set by agreement with VASP, so a repeat in VASP isn't wholly independent.", "caveats": ["The learned potential treated Nd as La. DFT has Nd with its 4f shell in the core, so the edges leave out any 4f levels.", "By our own rule, a cell is partly crystallised if its cations' strongest Bragg peak is over half a perfect crystal's. Glassy ones have 0.15 to 0.4 of it, and some lie between.", "The hybrid's gaps of these glasses can miss those of real films by about 2 eV either way. Silica's is 9.9 eV against a measured 8.9 (Afanas'ev and Stesmans, 2000), and MgO's barriers on GaN are 2.3 eV for holes and 0.1 for electrons, against a measured 1.2 and 2.8 (Supardan and colleagues, 2019)."], "quench_ps": 14.1, "partly_crystallised": false, "density_g_cm3": 3.731, "optical_permittivity_zz": 2.756, "gap_ev": {"r2scan": 4.805, "hse06": 5.893, "dielectric_dependent_pbe0": 7.748, "dielectric_dependent_pbe0_with_vibrations": 7.724}, "cations": {"Nd": {"anions_around": 7.0, "median_bond_angstrom": 2.486}, "Si": {"anions_around": 4.0, "median_bond_angstrom": 1.629}}, "largest_force_left_ev_angstrom": 0.045, "structure_from_learned_potential": {"lattice_angstrom": [[11.854, 0.0, 0.0], [0.0, 11.854, 0.0], [0.0, 0.0, 11.854]], "sites_fractional": [["O", 0.5288, 0.8809, 0.4879], ["O", 0.6411, 0.2134, 0.2622], ["O", 0.8444, 0.0819, 0.9949], ["Si", 0.0109, 0.081, 0.5073], ["Nd", 0.1988, 0.7565, 0.2287], ["O", 0.1691, 0.3216, 0.9517], ["O", 0.8539, 0.4647, 0.0775], ["Si", 0.0857, 0.8255, 0.9414], ["Si", 0.3835, 0.4212, 0.2465], ["O", 0.3093, 0.1216, 0.2701], ["Nd", 0.5436, 0.4117, 0.8197], ["O", 0.3921, 0.7537, 0.6037], ["O", 0.6982, 0.5038, 0.701], ["Nd", 0.2816, 0.3321, 0.6132], ["Si", 0.0208, 0.2988, 0.6637], ["Nd", 0.7493, 0.2456, 0.0614], ["Si", 0.7983, 0.0788, 0.603], ["O", 0.3861, 0.734, 0.3849], ["Si", 0.3957, 0.6155, 0.6202], ["O", 0.1142, 0.5024, 0.8424], ["O", 0.5399, 0.5963, 0.3006], ["O", 0.1587, 0.8246, 0.622], ["Si", 0.3696, 0.5701, 0.0526], ["Si", 0.0692, 0.2454, 0.9016], ["O", 0.3108, 0.9189, 0.491], ["O", 0.1096, 0.2112, 0.2549], ["O", 0.2838, 0.3347, 0.2242], ["Nd", 0.0104, 0.5829, 0.0096], ["O", 0.4514, 0.5942, 0.9429], ["Si", 0.4422, 0.1459, 0.7156], ["O", 0.0437, 0.7281, 0.8553], ["O", 0.991, 0.0378, 0.1581], ["O", 0.0666, 0.1271, 0.9671], ["O", 0.5093, 0.0312, 0.2219], ["O", 0.2867, 0.6972, 0.8006], ["Si", 0.9719, 0.0431, 0.0181], ["Si", 0.6192, 0.0773, 0.2921], ["O", 0.8663, 0.7189, 0.0168], ["O", 0.0757, 0.5904, 0.2392], ["O", 0.7042, 0.6968, 0.4042], ["O", 0.3615, 0.6871, 0.1193], ["O", 0.0153, 0.2129, 0.5539], ["O", 0.73, 0.0114, 0.2581], ["Si", 0.7753, 0.7648, 0.9257], ["O", 0.4739, 0.5725, 0.512], ["O", 0.4272, 0.4726, 0.1285], ["O", 0.7858, 0.1793, 0.5126], ["O", 0.2448, 0.266, 0.4338], ["O", 0.9858, 0.9148, 0.9809], ["O", 0.6142, 0.0955, 0.0136], ["Si", 0.4971, 0.1559, 0.9758], ["Si", 0.1728, 0.8905, 0.5032], ["O", 0.3392, 0.5231, 0.3304], ["O", 0.1865, 0.9044, 0.8965], ["Si", 0.9931, 0.1422, 0.2466], ["O", 0.7208, 0.624, 0.185], ["O", 0.3314, 0.9231, 0.1626], ["O", 0.0936, 0.4032, 0.6226], ["O", 0.1121, 0.7562, 0.0578], ["Nd", 0.2949, 0.9058, 0.7526], ["Si", 0.4067, 0.8247, 0.4874], ["O", 0.2808, 0.5475, 0.6111], ["Nd", 0.7024, 0.0019, 0.8502], ["O", 0.5041, 0.0471, 0.6381], ["O", 0.8925, 0.231, 0.2225], ["O", 0.6927, 0.3829, 0.4145], ["O", 0.0842, 0.2308, 0.7653], ["O", 0.4733, 0.6041, 0.7343], ["O", 0.1298, 0.0212, 0.5165], ["O", 0.9708, 0.0986, 0.3763], ["O", 0.6852, 0.4063, 0.1982], ["O", 0.3269, 0.4088, 0.8155], ["Si", 0.6223, 0.3441, 0.306], ["Si", 0.5781, 0.0012, 0.5316], ["Si", 0.2366, 0.2327, 0.3043], ["Si", 0.3783, 0.0492, 0.1796], ["O", 0.8091, 0.8523, 0.8289], ["O", 0.7018, 0.9806, 0.5832], ["Nd", 0.8184, 0.8537, 0.1749], ["Si", 0.8543, 0.3634, 0.8317], ["O", 0.3934, 0.1107, 0.0554], ["Nd", 0.874, 0.3016, 0.4096], ["O", 0.8707, 0.6372, 0.6764], ["Nd", 0.093, 0.6306, 0.6879], ["O", 0.7924, 0.1157, 0.7319], ["O", 0.478, 0.1039, 0.8453], ["O", 0.8667, 0.5057, 0.2979], ["Nd", 0.4957, 0.8379, 0.0744], ["Si", 0.4152, 0.6822, 0.8382], ["O", 0.5205, 0.2886, 0.9734], ["Si", 0.222, 0.4382, 0.8951], ["O", 0.4623, 0.8072, 0.8669], ["O", 0.8729, 0.4994, 0.8456], ["O", 0.4883, 0.363, 0.3122], ["O", 0.9448, 0.3039, 0.9191], ["O", 0.4829, 0.2735, 0.6891], ["O", 0.6849, 0.8371, 0.0043], ["O", 0.7185, 0.6556, 0.8607], ["Si", 0.435, 0.6038, 0.3844], ["O", 0.8938, 0.3342, 0.7016], ["O", 0.3099, 0.1332, 0.6969], ["O", 0.2508, 0.5193, 0.0067], ["Si", 0.9686, 0.6119, 0.3218], ["Si", 0.7854, 0.5034, 0.1842], ["Nd", 0.7784, 0.5683, 0.5143], ["O", 0.9176, 0.0129, 0.5761], ["O", 0.7316, 0.3262, 0.8735], ["O", 0.5787, 0.083, 0.4238], ["Si", 0.7881, 0.5808, 0.7691], ["O", 0.1313, 0.8296, 0.3922], ["O", 0.9159, 0.7315, 0.2809], ["O", 0.972, 0.5905, 0.4573], ["O", 0.6114, 0.8008, 0.227], ["Si", 0.6445, 0.6838, 0.2846]]}, "structure_after_r2scan": {"lattice_angstrom": [[12.005, -0.189, -0.211], [-0.189, 11.796, -0.229], [-0.211, -0.229, 11.644]], "sites_fractional": [["O", 0.5215, 0.8736, 0.4921], ["O", 0.6625, 0.213, 0.2801], ["O", 0.8422, 0.0815, 0.9966], ["Si", 0.0069, 0.0741, 0.5077], ["Nd", 0.2041, 0.7672, 0.2201], ["O", 0.1555, 0.3326, 0.9575], ["O", 0.8624, 0.471, 0.0865], ["Si", 0.0839, 0.832, 0.9325], ["Si", 0.3849, 0.4098, 0.2406], ["O", 0.3436, 0.1159, 0.2757], ["Nd", 0.5429, 0.4168, 0.8116], ["O", 0.3819, 0.7521, 0.607], ["O", 0.6967, 0.4985, 0.6923], ["Nd", 0.2719, 0.3387, 0.6187], ["Si", 0.0126, 0.3018, 0.6601], ["Nd", 0.7816, 0.2606, 0.0596], ["Si", 0.8004, 0.0637, 0.6124], ["O", 0.3729, 0.7318, 0.382], ["Si", 0.393, 0.6134, 0.615], ["O", 0.0944, 0.5042, 0.8412], ["O", 0.5338, 0.6066, 0.2935], ["O", 0.1558, 0.8216, 0.6175], ["Si", 0.3624, 0.5685, 0.0557], ["Si", 0.0579, 0.2505, 0.9028], ["O", 0.3085, 0.9206, 0.4993], ["O", 0.1331, 0.1656, 0.2596], ["O", 0.287, 0.3164, 0.2247], ["Nd", 0.0011, 0.5975, 0.0016], ["O", 0.4423, 0.5949, 0.9469], ["Si", 0.4412, 0.1407, 0.7163], ["O", 0.0416, 0.7271, 0.8476], ["O", 0.9883, 0.0197, 0.1512], ["O", 0.0569, 0.1364, 0.9726], ["O", 0.5317, 0.0258, 0.2031], ["O", 0.2772, 0.6857, 0.7952], ["Si", 0.9677, 0.0405, 0.0106], ["Si", 0.6347, 0.0726, 0.2904], ["O", 0.859, 0.7325, 0.0125], ["O", 0.0773, 0.6133, 0.2457], ["O", 0.7025, 0.6896, 0.4193], ["O", 0.3631, 0.6846, 0.1318], ["O", 0.0039, 0.2109, 0.548], ["O", 0.7492, 0.0181, 0.2631], ["Si", 0.7624, 0.7727, 0.9224], ["O", 0.4742, 0.5819, 0.5083], ["O", 0.4152, 0.4643, 0.1209], ["O", 0.7764, 0.1602, 0.5219], ["O", 0.2611, 0.2536, 0.4401], ["O", 0.9836, 0.9218, 0.9478], ["O", 0.6294, 0.1396, 0.0187], ["Si", 0.5072, 0.1772, 0.974], ["Si", 0.1706, 0.8931, 0.5028], ["O", 0.3436, 0.5108, 0.3277], ["O", 0.1904, 0.9056, 0.8983], ["Si", 0.0053, 0.1255, 0.2458], ["O", 0.7217, 0.6201, 0.1933], ["O", 0.3462, 0.9246, 0.1472], ["O", 0.0869, 0.4047, 0.6186], ["O", 0.1004, 0.7719, 0.0567], ["Nd", 0.2954, 0.9001, 0.7547], ["Si", 0.3974, 0.8232, 0.4912], ["O", 0.2819, 0.5374, 0.5971], ["Nd", 0.6987, 0.0159, 0.8604], ["O", 0.5113, 0.0583, 0.6302], ["O", 0.9197, 0.2249, 0.2166], ["O", 0.6994, 0.3899, 0.4213], ["O", 0.0734, 0.2347, 0.7639], ["O", 0.4662, 0.6023, 0.7356], ["O", 0.1265, 0.0227, 0.523], ["O", 0.9671, 0.0844, 0.3725], ["O", 0.7012, 0.4006, 0.202], ["O", 0.3034, 0.4164, 0.8123], ["Si", 0.63, 0.346, 0.3072], ["Si", 0.5805, 0.9952, 0.5315], ["Si", 0.2552, 0.2131, 0.3087], ["Si", 0.3992, 0.0507, 0.17], ["O", 0.7858, 0.8581, 0.8233], ["O", 0.6987, 0.9675, 0.5926], ["Nd", 0.8175, 0.8534, 0.1799], ["Si", 0.8444, 0.3645, 0.825], ["O", 0.4098, 0.1228, 0.0532], ["Nd", 0.8502, 0.265, 0.4009], ["O", 0.8723, 0.6346, 0.6844], ["Nd", 0.0906, 0.6304, 0.679], ["O", 0.8056, 0.1093, 0.7425], ["O", 0.4997, 0.1088, 0.8436], ["O", 0.8762, 0.5166, 0.313], ["Nd", 0.499, 0.8243, 0.0826], ["Si", 0.4033, 0.6775, 0.8401], ["O", 0.5026, 0.3097, 0.9587], ["Si", 0.2038, 0.4465, 0.894], ["O", 0.4498, 0.8052, 0.8746], ["O", 0.8614, 0.5012, 0.8524], ["O", 0.4983, 0.3583, 0.2969], ["O", 0.933, 0.3046, 0.9158], ["O", 0.4593, 0.2749, 0.6909], ["O", 0.6779, 0.8439, 0.0072], ["O", 0.7095, 0.6545, 0.8579], ["Si", 0.4322, 0.6066, 0.378], ["O", 0.8881, 0.3384, 0.6947], ["O", 0.3143, 0.0988, 0.7126], ["O", 0.2377, 0.5333, 0.0073], ["Si", 0.9776, 0.6319, 0.3344], ["Si", 0.7953, 0.508, 0.1954], ["Nd", 0.7943, 0.5653, 0.5122], ["O", 0.9165, 0.0038, 0.5757], ["O", 0.7241, 0.3256, 0.8671], ["O", 0.5849, 0.0662, 0.4174], ["Si", 0.7831, 0.5806, 0.7686], ["O", 0.1325, 0.8397, 0.3808], ["O", 0.9106, 0.7406, 0.2928], ["O", 0.9887, 0.6169, 0.473], ["O", 0.627, 0.8028, 0.2358], ["Si", 0.6487, 0.6843, 0.2934]]}, "run_times": ["r²SCAN and HSE06 on the channel's crystal in our DFT code (8 atoms): 8 s on 16 vCPUs (Intel Xeon).", "melt, quench and vibrations of the glass with PET-MAD, 6 runs (114 atoms): 889 to 2,690 s each on 4 vCPUs (AMD EPYC, Intel Xeon).", "r²SCAN relaxation of the glass in our DFT code, 6 runs (114 atoms): 213 to 522 s each on 16 vCPUs (AMD EPYC, Intel Xeon).", "levels of the glass in our DFT code, once with HSE06 and twice with dielectric-dependent PBE0, 6 runs (114 atoms): 243 to 444 s each on 16 vCPUs (AMD EPYC, Intel Xeon).", "melt and quench of the insulator on the channel with PET-MAD, 10 runs (277 atoms): 1,425 to 2,249 s each on 16 vCPUs (AMD EPYC).", "r²SCAN relaxation of the stack in our DFT code, 10 runs (373 atoms): 254 to 602 s each on 16 vCPUs (Intel Xeon)."]}